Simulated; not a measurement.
{"formula": "Mo2O2(PO4)(P2O7)", "space_group": "P2_1/c", "property": "Bader charges", "method": {"name": "r²SCAN+U (U = 2.7 eV on Mo), with Bader's analysis of the density", "program": "our DFT code", "known_error": "In our tests on over 100 crystals, our DFT code's and VASP's mean charges of an element differed by 0.01 e in the median, and by about 0.3 e at most, in perchlorates, where our DFT code's match a calculation with all the electrons."}, "notes": ["Sites are numbered by element in the order of the structure's list, and are given only where an element's atoms differ by 0.05 e or more.", "A Bader charge is not an oxidation state: in a salt it's usually smaller, and in an alloy it also counts how the atoms share the space.", "Our own script averages the atoms' charges, and gives any maximum of the density on a bond between two like atoms of a non-metal or metalloid to those atoms.", "The remaining notes are on the crystal's structure and ground state.", "The gap in r²SCAN+U may be too narrow, but a U on Mo or W can also open a gap in a crystal that is really a metal.", "r²SCAN+U can choose the wrong magnetic order, or give one to a crystal that really has none.", "A U can give moments to a compound with one d electron that really has none, as it does the metal SrVO₃, and VO₂, whose ions really pair."], "caution": "The crystal's structure or ground state is in some doubt; see the notes after the results.", "structure": {"cell": {"a": 9.765, "b": 18.918, "c": 6.349, "beta": 106.01}, "sites": [["Mo", "4e", 0.0674, 0.158, 0.3748], ["Mo", "4e", 0.384, 0.629, 0.8106], ["P", "4e", 0.0351, 0.6765, 0.6658], ["P", "4e", 0.2908, 0.5903, 0.267], ["P", "4e", 0.3096, 0.0349, 0.5112], ["O", "4e", 0.0512, 0.1559, 0.6747], ["O", "4e", 0.0584, 0.158, 0.0661], ["O", "4e", 0.0622, 0.7434, 0.1788], ["O", "4e", 0.1337, 0.6081, 0.217], ["O", "4e", 0.1565, 0.0677, 0.418], ["O", "4e", 0.1705, 0.6348, 0.7134], ["O", "4e", 0.2128, 0.208, 0.443], ["O", "4e", 0.2971, 0.5066, 0.2225], ["O", "4e", 0.3413, 0.5142, 0.8477], ["O", "4e", 0.3685, 0.6273, 0.1227], ["O", "4e", 0.3746, 0.5986, 0.5041], ["O", "4e", 0.4099, 0.0955, 0.5892], ["O", "4e", 0.4207, 0.7141, 0.8024]], "relaxed_in": "r²SCAN+U (U = 2.7 eV on Mo)", "starting_structure": "a calculated one from the Materials Project"}, "values": {"mean_charges_e": {"Mo": 2.84, "P": 3.91, "O": -1.34}, "charges_of_unlike_sites_e": {"Mo1": 2.97, "Mo2": 2.72, "O1": -1.41, "O2": -1.39, "O3": -1.43, "O4": -1.49, "O5": -1.34, "O6": -1.48, "O7": -0.67, "O8": -1.59, "O9": -1.52, "O10": -1.46, "O11": -1.46, "O12": -1.47, "O13": -0.72}, "mean_basin_volumes_Å3": {"Mo": 9.3, "P": 2.8, "O": 16.3}}, "ground_state": {"method": "r²SCAN+U", "program": "our DFT code", "energy_above_hull_meV_per_atom": 1, "magnetic_order": "ferromagnetic", "kind_of_order_is_decided_in_this_method": false}, "notes_on_the_results": {"notes": ["The basins leave out 15% of the cell, where the density is under 0.001 electrons per bohr³.", "The remaining notes are on the crystal's structure and ground state.", "The crystal's relaxation began in space group P2_1 with 72 atoms in the primitive cell, and ended within 0.03 Å of the higher symmetry of space group P2_1/c.", "The magnetic order is undecided, since the lowest states are too close to rank with confidence."]}, "run_times": {"this_property": ["Our DFT code, r²SCAN+U single point with Bader charges (72 atoms, 48 k-points, spin-polarised): 9.9 min on 16 vCPUs (Intel Xeon)."]}}